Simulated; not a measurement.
{"formula": "C18H14N2O3", "space_group": "P-1", "property": "effective masses", "method": {"name": "r²SCAN+rVV10 without spin–orbit coupling or phonons, as the bare bands' conductivity masses, averaged over each edge's carriers at 300 K", "program": "The DFT code and BoltzTraP2 26.3.1"}, "notes": ["A carrier's mass is the harmonic mean over directions.", "The distance to the next band is the least at one k-point, among the states within 0.1 eV of the edge.", "A density-of-states mass gives the effective density of states at 300 K, and can lie under the conductivity mass where a band isn't parabolic.", "Values are capped at 50 mₑ. A heavier mass is only rough, and the interpolation's noise can make it far too light.", "Coordinates of k are in the reciprocal axes of the conventional cell.", "The remaining notes are on the crystal's structure and ground state.", "In a crystal of molecules, the gap in r²SCAN+rVV10 was typically 35 to 45% narrower than by G₀W₀ in our tests."], "caution": "Some of these results are doubtful; see the notes after them.", "structure": {"cell": {"a": 7.612, "b": 8.491, "c": 10.831, "alpha": 103.88, "beta": 94.31, "gamma": 94.51}, "sites": [["C", "2i", -0.0011, 0.4708, 0.2643], ["C", "2i", 0.0393, 0.6349, 0.3242], ["C", "2i", 0.0598, 0.1763, 0.2444], ["C", "2i", 0.0883, 0.3533, 0.3066], ["C", "2i", 0.1684, 0.686, 0.4278], ["C", "2i", 0.1872, 0.3666, 0.9857], ["C", "2i", 0.2094, 0.8631, 0.4923], ["C", "2i", 0.2187, 0.404, 0.4097], ["C", "2i", 0.2576, 0.5678, 0.4694], ["C", "2i", 0.2644, 0.091, 0.9672], ["C", "2i", 0.2972, 0.2657, 0.0247], ["C", "2i", 0.3365, 0.603, 0.1182], ["C", "2i", 0.3434, 0.7717, 0.1586], ["C", "2i", 0.4011, 0.2335, 0.6972], ["C", "2i", 0.4109, 0.4011, 0.7382], ["C", "2i", 0.4475, 0.3349, 0.1183], ["C", "2i", 0.4578, 0.5124, 0.1668], ["C", "2i", 0.4765, 0.8534, 0.2506], ["H", "2i", 0.0278, 0.2733, 0.7101], ["H", "2i", 0.0996, 0.5651, 0.8175], ["H", "2i", 0.075, 0.3218, 0.9153], ["H", "2i", 0.1215, 0.9001, 0.5675], ["H", "2i", 0.1957, 0.8059, 0.8375], ["H", "2i", 0.1917, 0.9388, 0.4246], ["H", "2i", 0.243, 0.8366, 0.1215], ["H", "2i", 0.2895, 0.3121, 0.4407], ["H", "2i", 0.2982, 0.169, 0.6239], ["H", "2i", 0.318, 0.4696, 0.6979], ["H", "2i", 0.3452, 0.8879, 0.5372], ["H", "2i", 0.3635, 0.0124, 0.9876], ["H", "2i", 0.3597, 0.6062, 0.5491], ["H", "2i", 0.4819, 0.985, 0.2818], ["O", "2i", 0.1687, 0.0832, 0.2624], ["O", "2i", 0.2021, 0.5283, 0.0273], ["O", "2i", 0.4407, 0.7483, 0.8468], ["N", "2i", 0.0941, 0.8775, 0.8349], ["N", "2i", 0.1214, 0.0382, 0.8932]], "relaxed_in": "r²SCAN+rVV10", "starting_structure": "a measured one from the Crystallography Open Database"}, "values": {"electron_mass_mₑ": 13, "electron_masses_by_direction_mₑ": {"at 5° from b": 5.9, "at 17° from the normal to the bc plane": 20, "at 19° from c": "over 50"}, "electron_density_of_states_mass_mₑ": 9.1, "effective_density_of_conduction_states_at_300_K_per_cm3": 6.9e+20, "conduction_bottom_at": "zone-boundary point k = (0.5, 0, 0)", "distance_to_the_next_conduction_band_eV": 0.01, "hole_mass_mₑ": 12, "hole_masses_by_direction_mₑ": {"at 23° from [110]": 5.5, "at 10° from [10−1]": 18, "at 20° from [1−11]": "over 50"}, "hole_density_of_states_mass_mₑ": 12, "effective_density_of_valence_states_at_300_K_per_cm3": 1e+21, "valence_top_at": "zone-boundary point k = (0, 0.5, −0.5)", "distance_to_the_next_valence_band_eV": 0.0}, "ground_state": {"method": "r²SCAN+rVV10", "program": "dft", "energy_above_hull_meV_per_atom": 240, "magnetic_order": "none"}, "notes_on_the_results": {"notes": ["Electrons, whose edge lies at the zone-boundary point k = (0.5, 0, 0): 5.86 mₑ at 5° from b, 20.3 at 17° from the normal to the bc plane and 67 at 19° from c, with a harmonic mean of 12.8. Their density-of-states mass, with all bands and valleys, is 9.13 mₑ. At the edge's own wavevector, the next band lies 0.13 eV higher. Among the states within 0.1 eV of the edge, that vertical distance falls to about 0.01 eV.", "Holes, whose edge lies at the zone-boundary point k = (0, 0.5, −0.5): 5.51 mₑ at 23° from [110], 18.1 at 10° from [10−1] and 51 at 20° from [1−11], with a harmonic mean of 11.7. Their density-of-states mass, with all bands and valleys, is 11.8 mₑ. At the edge's own wavevector, the next band lies 0.08 eV lower. Among the states within 0.1 eV of the edge, that vertical distance falls to zero.", "HSE06 puts the valence top at zone-boundary point k = (0, 0.5, 0), so the holes' masses may differ from these."], "on_the_method": {"known_error": "We have no test on crystals of molecules or on bands as narrow as its electrons' and holes', whose masses depend strongly on the functional, and whose real carriers often hop as small polarons."}}, "run_times": {"this_property": ["r²SCAN+rVV10 single point with band energies, 6 runs (74 atoms, 18 k-points): from 20 s (bands at 46 k-points) to 3.0 min (bands at 320 k-points) on 16 vCPUs (Intel Xeon), summing to 8.2 min.", "BoltzTraP2, band interpolation and Boltzmann transport (74 atoms, 6 bands, 430 irreducible k-points): 4 s on 4 vCPUs (Intel Xeon).", "Together these used 2.2 vCPU-hours."]}}